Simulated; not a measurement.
{"series": "Monolayers with W as an adatom", "what_changes": "the host", "about": "These values are gathered from the members' own records, and the series may have further members that aren't given here. A pair of members is compared in the methods that have both. The methods disagree on it if two put it in opposite orders, each by more than any stated margin, and it's otherwise too close to tell if one is within that margin. Signs are counted likewise. A percentage is null where the mean size is within the margin. Agreement between methods doesn't show that they're right.", "quantities": [{"quantity": "the neutral defect's formation energy, with every element from its own phase, in eV", "methods_and_checks": ["Plane-wave DFT, of single defects or pairs in free-standing monolayers, in cells of 72 to 252 sites at Γ, with no spin–orbit coupling. Each charge's lowest shape and spin was searched for, and charged cells are corrected to a lone defect. HSE06, r²SCAN+rVV10 and rev-vdW-DF2 are relaxed on their own lattices. The screened hybrid, whose exact exchange follows the sheet's screening, is a single point on HSE06's structure. X_Y is X on a site of Y, v a vacancy, ad an adatom and i an interstitial. The levels missed their lab check, by about 15% of the gap against 12 that were measured on substrates, and ordered those no better than chance. HSE06's type of doping was right in 24 of 26 cases. No formation energy was checked against a measurement."], "members": [{"member": "W_ad in MoS₂", "note": "At the charge 0 the same atoms were 2.1 eV lower as another defect, in HSE06, which isn't counted.", "HSE06": 6.03, "r²SCAN+rVV10": 5.91, "rev-vdW-DF2": 5.66}, {"member": "W_ad in WS₂", "note": "At the charge 0 the same atoms were 2.4 eV lower as another defect, in HSE06, which isn't counted.", "HSE06": 6.71, "r²SCAN+rVV10": 6.64, "rev-vdW-DF2": 6.29}, {"member": "W_ad in WSe₂", "note": "At the charge 0 the same atoms were 2.4 eV lower as another defect, in HSE06, which isn't counted.", "HSE06": 6.54, "r²SCAN+rVV10": 6.44, "rev-vdW-DF2": 6.09}, {"member": "W_ad in MoSe₂", "note": "At the charge 0 the same atoms were 2.1 eV lower as another defect, in HSE06, which isn't counted.", "HSE06": 6.01, "r²SCAN+rVV10": 5.9, "rev-vdW-DF2": 5.62}, {"member": "W_ad in MoTe₂", "note": "At the charge 0 the same atoms were 4.1 eV lower as another defect, in HSE06, which isn't counted.", "HSE06": 6.58, "r²SCAN+rVV10": 6.7, "rev-vdW-DF2": 6.97}, {"member": "W_ad in h-BN", "note": "At the charge 0, r²SCAN+rVV10 has another shape or spin than HSE06, and rev-vdW-DF2 starts from that.", "HSE06": 7.63, "r²SCAN+rVV10": 8.01, "rev-vdW-DF2": 8.38}, {"member": "W_ad in InSe", "HSE06": 4.91, "r²SCAN+rVV10": 4.89, "rev-vdW-DF2": 4.28}, {"member": "W_ad in phosphorene", "note": "In HSE06 the neutral adatom has moved one of the sheet's atoms 2.1 Å off its site, so this isn't a plain adatom's value. At the charge 0 the same atoms were 0.4 eV lower as another defect, in HSE06, which isn't counted.", "HSE06": 3.21, "r²SCAN+rVV10": 3.2, "rev-vdW-DF2": 2.91}, {"member": "W_ad in HfS₂", "HSE06": 3.86, "r²SCAN+rVV10": 3.93, "rev-vdW-DF2": 3.5}, {"member": "W_ad in HfSe₂", "note": "The defect overlaps its images, so this value depends on the cell's size. In r²SCAN+rVV10 it moves by +0.17 eV from Γ to the zone's boundary.", "HSE06": 4.08, "r²SCAN+rVV10": 4.17, "rev-vdW-DF2": 3.72}, {"member": "W_ad in ZrSe₂", "note": "The defect overlaps its images, so this value depends on the cell's size. In r²SCAN+rVV10 it moves by +0.16 eV from Γ to the zone's boundary.", "HSE06": 3.53, "r²SCAN+rVV10": 3.64, "rev-vdW-DF2": 3.2}, {"member": "W_ad in PtSe₂", "note": "The defect overlaps its images, so this value depends on the cell's size. In r²SCAN+rVV10 it moves by +0.14 eV from Γ to the zone's boundary. At the charge 0 the same atoms were 2.4 eV lower as another defect, in HSE06, which isn't counted.", "HSE06": 4.15, "r²SCAN+rVV10": 4.26, "rev-vdW-DF2": 4.11}, {"member": "W_ad in PtS₂", "note": "At the charge 0 the same atoms were 2.2 eV lower as another defect, in HSE06, which isn't counted.", "HSE06": 4.39, "r²SCAN+rVV10": 4.4, "rev-vdW-DF2": 4.18}, {"member": "W_ad in SnS₂", "note": "The defect overlaps its images, so this value depends on the cell's size. In r²SCAN+rVV10 it moves by +0.17 eV from Γ to the zone's boundary. At the charge 0 the adatom has sunk in and pushed the atom under it towards the other face, nearly as a split interstitial, so this isn't a plain adatom's value. At the charge 0, r²SCAN+rVV10 has another shape or spin than HSE06, and rev-vdW-DF2 starts from that. At the charge 0 the same atoms were 0.1 eV lower as another defect, in HSE06, which isn't counted.", "HSE06": 3.07, "r²SCAN+rVV10": 3.05, "rev-vdW-DF2": 2.34}, {"member": "W_ad in SnSe₂", "note": "The defect overlaps its images, so this value depends on the cell's size. In r²SCAN+rVV10 it moves by +0.29 eV from Γ to the zone's boundary. At the charge 0 the adatom has sunk in and pushed the atom under it towards the other face, nearly as a split interstitial, so this isn't a plain adatom's value. At the charge 0, r²SCAN+rVV10 has another shape or spin than HSE06, and rev-vdW-DF2 starts from that. At the charge 0 the same atoms were 0.9 eV lower as another defect, in HSE06, which isn't counted.", "HSE06": 2.55, "r²SCAN+rVV10": 2.41, "rev-vdW-DF2": 1.43}, {"member": "W_ad in PdSe₂", "note": "Its atoms didn't stay as named."}, {"member": "W_ad in GaSe", "note": "At the charge 0 the same atoms were 0.4 eV lower as another defect, in HSE06, which isn't counted.", "HSE06": 5.08, "r²SCAN+rVV10": 5.12, "rev-vdW-DF2": 4.48}, {"member": "W_ad in WSi₂N₄", "note": "At the charge 0, r²SCAN+rVV10 has another shape or spin than HSE06, and rev-vdW-DF2 starts from that.", "HSE06": 7.64, "r²SCAN+rVV10": 7.98, "rev-vdW-DF2": 8.37}, {"member": "W_ad in WSSe on the S face", "note": "At the charge 0 the same atoms were 1.8 eV lower as another defect, in HSE06, which isn't counted.", "HSE06": 6.22, "r²SCAN+rVV10": 6.15, "rev-vdW-DF2": 5.81}, {"member": "W_ad in WSSe on the Se face", "note": "At the charge 0 the same atoms were 3.1 eV lower as another defect, in HSE06, which isn't counted.", "HSE06": 7.12, "r²SCAN+rVV10": 7.26, "rev-vdW-DF2": 7.5}, {"member": "W_ad in WTe₂", "note": "At the charge 0 the same atoms were 4.5 eV lower as another defect, in HSE06, which isn't counted.", "HSE06": 6.82, "r²SCAN+rVV10": 6.98, "rev-vdW-DF2": 7.25}], "agreement": {"margin": 0.1, "all methods": {"on_each_member's_sign": {"agree": 20, "disagree": 0}, "on_each_pair's_order": {"agree": 183, "disagree": 1, "too_close_to_tell": 6}}, "r²SCAN+rVV10 against HSE06": {"on_each_member's_sign": {"agree": 20, "disagree": 0}, "on_each_pair's_order": {"agree": 185, "disagree": 0, "too_close_to_tell": 5}, "mean_difference": 0.0455, "mean_absolute_difference_as_percent_of_the_mean_size": 2.1, "mean_absolute_difference_in_changes_between_members_as_percent_of_their_mean_size": 8.4}, "rev-vdW-DF2 against HSE06": {"on_each_member's_sign": {"agree": 20, "disagree": 0}, "on_each_pair's_order": {"agree": 183, "disagree": 1, "too_close_to_tell": 6}, "mean_difference": -0.202, "mean_absolute_difference_as_percent_of_the_mean_size": 8.9, "mean_absolute_difference_in_changes_between_members_as_percent_of_their_mean_size": 28.8}}}, {"quantity": "the (+1/0) level, in eV above the middle of each method's own gap"}, {"quantity": "the (0/-1) level, in eV above the middle of each method's own gap"}]}